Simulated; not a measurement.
{"formula": "K2PbZrS4", "space_group": "P2/m", "property": "band gap", "method": {"name": "HSE06, without phonons or spin–orbit coupling, but for the values that name the coupling", "program": "dft", "known_error": "In our tests on 150 semiconductors to which it gave 1 to 4 eV, HSE06 missed the measured gap by 0.3 eV on average, and was up to about 1 eV too narrow in ionic ones."}, "notes": ["The change that spin–orbit coupling makes to the gap is from HSE06 made self-consistent with it.", "Coordinates of k are in the reciprocal axes of the conventional cell."], "values": {"band_gap_eV": 1.13, "gap_type": "indirect", "valence_top_at": "zone-boundary point k = (0.5, 0, 0)", "conduction_bottom_at": "Γ", "least_direct_gap_eV": 1.32, "least_direct_gap_at": "zone-boundary point k = (0.5, 0, 0)", "band_gap_with_spin_orbit_eV": 1.1, "least_direct_gap_with_spin_orbit_eV": 1.29}, "structure": {"cell": {"a": 7.171, "b": 3.955, "c": 7.509, "beta": 106.9}, "sites": [["K", "1a", 0, 0, 0], ["K", "1e", 0.5, 0.5, 0], ["Pb", "1f", 0, 0.5, 0.5], ["Zr", "1g", 0.5, 0, 0.5], ["S", "2m", 0.2724, 0, 0.7068], ["S", "2n", 0.2933, 0.5, 0.302]], "relaxed_in": "r²SCAN+rVV10", "starting_structure": "a calculated one from the Alexandria database"}, "ground_state": {"method": "r²SCAN+rVV10", "program": "dft", "energy_above_hull_meV_per_atom": 7, "band_gap_eV": 0.69, "band_gap_with_spin_orbit_eV": 0.66, "magnetic_order": "none"}, "run_times": {"this_property": ["HSE06 single point with band energies, 2 runs (8 atoms): 10 s (30 k-points, bands at 1 k-point) and 47 s (80 k-points, bands at 4 k-points) on 16 vCPUs (Intel Xeon).", "HSE06+SOC single point with band energies (8 atoms, 30 k-points, bands at 1 k-point): 24 s on 16 vCPUs (AMD EPYC).", "Together these used 22 vCPU-minutes."]}}